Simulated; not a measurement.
{"material": "amorphous Be₂Y₂O₅ on monolayer WSe₂", "family": "amorphous insulators on monolayer channels", "design": {"channel": "WSe2", "host": "Be", "guest": "Y", "share": 0.5, "nitrogen": 0}, "what": "one periodic stack of amorphous Be₂Y₂O₅ and monolayer WSe₂, with two interfaces", "formula": "Be30W12Y30H8O79Se24", "method": "A stack is periodic, with one perfect trigonal prismatic sheet of 12 formula units between the two faces of a film of the insulator. The film was melted and quenched alone by the learned potential PET-MAD, with every mass set to 25 u, and four hydrogens on each face, which extra anions balance (two H₂O in an oxide). Restraints kept it within 21 Å, the anions apart, and each hydrogen on an anion near its face. That potential, with D3's dispersion, laid the sheet on the film and set the stack's height. Then r²SCAN+rVV10 relaxed its atoms for up to about eight steps at Γ, and r²SCAN at one other k-point lined up the sheet and the film's middle by the potentials at their atoms. The insulator's edges are medians over 6 cells of the glass alone, which PET-MAD quenched and r²SCAN relaxed. They are from PBE0 with 1/ε∞ of exact exchange, in one snapshot of PET-MAD's zero-point and 300 K vibrations. The sheet is cut from the 2H crystal, as r²SCAN+rVV10 relaxes that. Its edges are the free sheet's in HSE06, each moved as spin–orbit coupling moves r²SCAN's. The code is our DFT code, but for the crystal, the spin–orbit shifts and the glass's ε∞, which are VASP's.", "check_against_measurements": {"summary": "This method failed its check, against 20 barriers for holes by photoemission on MoS₂ and WS₂ of one or more layers. A change of insulator was 1.31 eV off (root mean square), where 0.5 was allowed and predicting no change gives 1.28. The values were 1.0 eV off, and the worst, one each of TiO₂ and ZnO, 2.5 eV. Three changes of channel on silica were 0.95 eV off, against 0.57. Six conduction edges by internal photoemission were from 0.4 eV too low to 1.4 eV too high. These figures are from before hydrogen was tethered to the anions in the melt. The channel's gap, which the barrier for electrons subtracts, is unchecked, as are the density, the permittivity and the bonds.", "properties": {}}, "caveats": ["The barriers rest on the dipoles of the film's faces, which the potential and the assumed amount of hydrogen set, and the standard errors leave that out. The potential feels no long-range field, and nothing keeps a film unpolarised. So a stack's barriers are for the film's middle, between faces whose own can differ by 2 eV. An insulator that is grown on a sheet may meet it quite differently, and its screening of the sheet's gap isn't included.", "A stack has a gap if r²SCAN gives it over 0.3 eV at its one k-point. The others are averaged in, and the mean is unsound if they are the majority.", "By our own rule, a cell is partly crystallised if its cations' strongest Bragg peak is over half a perfect crystal's. Glassy ones have 0.15 to 0.4 of it, and some lie between.", "The hybrid's gaps of these glasses can miss those of real films by about 2 eV either way. Silica's is 9.9 eV against a measured 8.9 (Afanas'ev and Stesmans, 2000).", "The quick quench leaves defects in some films, such as molecules of water, or silicon with under four anions."], "this_stack": {"electron_barrier_ev": 2.625, "hole_barrier_ev": 2.191, "r2scan_gap_at_one_k_point_ev": 2.264}, "mean_of_all_stacks": {"electron_barrier_ev": 2.853, "hole_barrier_ev": 1.963, "percent_with_a_gap": 100.0}, "partly_crystallised": false, "strongest_bragg_peak_of_the_cations": 0.196, "closest_pair_across_without_hydrogen": {"atoms": "Se–O", "angstrom": 3.03}, "hydrogens_on_no_anion": 0, "oxygens_with_two_or_more_hydrogens": 0, "quench_ps": 15.6, "structure_from_learned_potential": {"lattice_angstrom": [[11.424, 0.0, 0.0], [-5.712, 9.894, 0.0], [0.0, 0.0, 23.709]], "sites_fractional": [["W", 0.1502, 0.6748, 0.0708], ["Se", 0.8166, 0.3406, 0.0004], ["Se", 0.8163, 0.3398, 0.139], ["W", 0.3179, 0.0089, 0.072], ["Se", 0.9843, 0.6762, 0.0005], ["Se", 0.9836, 0.6748, 0.1408], ["W", 0.1492, 0.1778, 0.0731], ["Se", 0.8159, 0.8415, 0.0011], ["Se", 0.8156, 0.8413, 0.1418], ["W", 0.3164, 0.5085, 0.0713], ["Se", 0.9838, 0.1741, 0.0013], ["Se", 0.9816, 0.1759, 0.1427], ["W", 0.4841, 0.8415, 0.0714], ["Se", 0.1505, 0.5081, 0.0001], ["Se", 0.1494, 0.5084, 0.1413], ["W", 0.4831, 0.3409, 0.072], ["Se", 0.1491, 0.0112, 0.004], ["Se", 0.1483, 0.0081, 0.141], ["W", 0.6493, 0.6752, 0.0714], ["Se", 0.3164, 0.3404, 0.0021], ["Se", 0.3179, 0.3437, 0.1427], ["W", 0.8166, 0.0085, 0.0717], ["Se", 0.4833, 0.6748, 0.001], ["Se", 0.4829, 0.6747, 0.1418], ["W", 0.649, 0.1729, 0.0709], ["Se", 0.3177, 0.8426, 0.0014], ["Se", 0.3168, 0.8407, 0.1415], ["W", 0.8177, 0.509, 0.0703], ["Se", 0.4829, 0.1746, 0.0018], ["Se", 0.4841, 0.1746, 0.142], ["W", 0.9811, 0.8404, 0.0714], ["Se", 0.6492, 0.5076, 0.0013], ["Se", 0.6513, 0.5087, 0.1408], ["W", 0.9845, 0.3413, 0.0707], ["Se", 0.6504, 0.0074, 0.0007], ["Se", 0.6499, 0.008, 0.1418], ["O", 0.631, 0.7715, 0.2725], ["Y", 0.9619, 0.14, 0.4713], ["Be", 0.479, 0.6754, 0.7796], ["O", 0.8039, 0.8934, 0.7939], ["Be", 0.1314, 0.9372, 0.7532], ["O", 0.9118, 0.2392, 0.7834], ["Be", 0.5692, 0.4016, 0.7584], ["Be", 0.7839, 0.8308, 0.274], ["O", 0.4121, 0.1765, 0.3653], ["O", 0.619, 0.7505, 0.6051], ["O", 0.1567, 0.9749, 0.481], ["O", 0.4185, 0.1416, 0.6416], ["Be", 0.7793, 0.1705, 0.8213], ["O", 0.3633, 0.6369, 0.5616], ["Y", 0.1512, 0.393, 0.8144], ["O", 0.7174, 0.2588, 0.8306], ["O", 0.3631, 0.5295, 0.6627], ["Y", 0.2261, 0.5452, 0.3592], ["Y", 0.3606, 0.2024, 0.5637], ["Y", 0.254, 0.1721, 0.8677], ["O", 0.8588, 0.7464, 0.2825], ["Y", 0.0109, 0.8057, 0.6489], ["O", 0.1903, 0.8146, 0.5777], ["O", 0.0648, 0.5261, 0.81], ["Y", 0.2764, 0.2651, 0.3802], ["Y", 0.854, 0.437, 0.784], ["O", 0.4289, 0.734, 0.3376], ["Y", 0.1748, 0.7091, 0.7562], ["Be", 0.8787, 0.5198, 0.6651], ["Be", 0.902, 0.3886, 0.2765], ["Be", 0.8151, 0.5925, 0.2905], ["O", 0.4061, 0.0325, 0.5331], ["O", 0.2166, 0.0835, 0.7839], ["O", 0.0847, 0.6234, 0.4045], ["Y", 0.6328, 0.3454, 0.3503], ["O", 0.0071, 0.7075, 0.4998], ["Y", 0.3615, 0.0524, 0.4437], ["O", 0.8, 0.0474, 0.3987], ["Y", 0.0426, 0.9385, 0.3124], ["O", 0.6743, 0.2539, 0.5733], ["Be", 0.1977, 0.8817, 0.8382], ["Be", 0.0701, 0.8576, 0.5243], ["O", 0.21, 0.1876, 0.6216], ["O", 0.1479, 0.1841, 0.2953], ["O", 0.6547, 0.7669, 0.4011], ["O", 0.0298, 0.8238, 0.3907], ["O", 0.9503, 0.5887, 0.6043], ["Be", 0.0193, 0.5877, 0.4713], ["O", 0.7913, 0.7349, 0.676], ["Be", 0.5166, 0.7781, 0.5687], ["O", 0.6403, 0.5008, 0.2854], ["Y", 0.5875, 0.5701, 0.6542], ["Be", 0.3042, 0.8754, 0.5326], ["O", 0.5508, 0.75, 0.8351], ["Y", 0.7864, 0.8391, 0.5439], ["Be", 0.1783, 0.4079, 0.4595], ["O", 0.207, 0.9556, 0.8938], ["O", 0.5951, 0.4936, 0.4057], ["O", 0.8527, 0.4868, 0.2524], ["O", 0.8336, 0.2327, 0.2708], ["O", 0.8503, 0.3493, 0.6984], ["Be", 0.6764, 0.1393, 0.2753], ["Be", 0.0469, 0.9483, 0.4324], ["Be", 0.3266, 0.4445, 0.7219], ["O", 0.673, 0.02, 0.8259], ["O", 0.845, 0.55, 0.3522], ["O", 0.7178, 0.4637, 0.6513], ["O", 0.2082, 0.9037, 0.7039], ["O", 0.312, 0.7294, 0.6874], ["O", 0.3323, 0.565, 0.7668], ["O", 0.11, 0.3299, 0.4043], ["O", 0.5971, 0.8444, 0.5069], ["O", 0.5388, 0.9176, 0.6023], ["Be", 0.0679, 0.6633, 0.559], ["O", 0.5285, 0.2511, 0.7464], ["Y", 0.4873, 0.8246, 0.4279], ["Y", 0.6332, 0.241, 0.6663], ["O", 0.4564, 0.1837, 0.8671], ["Y", 0.494, 0.5038, 0.4894], ["O", 0.8863, 0.9, 0.4541], ["Be", 0.5517, 0.8372, 0.2958], ["O", 0.0784, 0.1874, 0.8502], ["O", 0.3436, 0.4536, 0.336], ["O", 0.5834, 0.9835, 0.2902], ["Y", 0.5129, 0.0742, 0.7992], ["O", 0.32, 0.8753, 0.8146], ["Be", 0.9724, 0.5376, 0.3588], ["Be", 0.2833, 0.5392, 0.6129], ["O", 0.0678, 0.816, 0.8012], ["O", 0.546, 0.7332, 0.7229], ["O", 0.0116, 0.9388, 0.719], ["O", 0.1096, 0.3309, 0.5138], ["O", 0.516, 0.4205, 0.5697], ["O", 0.5677, 0.0324, 0.7067], ["O", 0.9841, 0.8779, 0.5696], ["Be", 0.7204, 0.1301, 0.4174], ["O", 0.1845, 0.3035, 0.7329], ["O", 0.3262, 0.7939, 0.4874], ["O", 0.3307, 0.3967, 0.8611], ["Y", 0.3698, 0.9222, 0.6487], ["O", 0.8112, 0.2081, 0.4764], ["O", 0.5875, 0.205, 0.2801], ["Y", 0.8463, 0.7354, 0.7634], ["Y", 0.9442, 0.1703, 0.3277], ["Be", 0.7779, 0.902, 0.4129], ["O", 0.7596, 0.2719, 0.387], ["O", 0.9572, 0.6235, 0.7152], ["Y", 0.7513, 0.4682, 0.5576], ["O", 0.2162, 0.944, 0.2639], ["O", 0.7139, 0.6247, 0.51], ["Be", 0.281, 0.6451, 0.508], ["Be", 0.8817, 0.2397, 0.7189], ["O", 0.7051, 0.5158, 0.7819], ["Be", 0.8189, 0.3314, 0.446], ["Be", 0.6847, 0.8952, 0.8203], ["O", 0.5637, 0.0419, 0.4357], ["Y", 0.4109, 0.017, 0.3075], ["Be", 0.1014, 0.4404, 0.5494], ["Be", 0.1414, 0.7825, 0.3964], ["Y", 0.3146, 0.1981, 0.7068], ["O", 0.4588, 0.4237, 0.727], ["Y", 0.6695, 0.9169, 0.6754], ["O", 0.359, 0.2789, 0.4708], ["Y", 0.6316, 0.0673, 0.5323], ["O", 0.882, 0.9792, 0.2907], ["O", 0.2892, 0.8872, 0.381], ["O", 0.8814, 0.1205, 0.6866], ["O", 0.3067, 0.5552, 0.453], ["Be", 0.3868, 0.6541, 0.7012], ["Y", 0.9911, 0.086, 0.7705], ["O", 0.1112, 0.5655, 0.5197], ["Y", 0.8255, 0.6567, 0.4311], ["O", 0.0795, 0.0749, 0.3928], ["O", 0.1285, 0.4317, 0.6107], ["O", 0.0217, 0.462, 0.3182], ["O", 0.8576, 0.4706, 0.4684], ["Y", 0.5519, 0.6109, 0.3365], ["Y", 0.0391, 0.2105, 0.618], ["O", 0.8758, 0.0676, 0.5562], ["H", 0.7986, 0.4502, 0.219], ["H", 0.6134, 0.4786, 0.2465], ["H", 0.1897, 0.2314, 0.2609], ["H", 0.2092, 0.9499, 0.2234], ["H", 0.4916, 0.7576, 0.8618], ["H", 0.2894, 0.9731, 0.9122], ["H", 0.5499, 0.2533, 0.8719], ["H", 0.4221, 0.4703, 0.8606]]}, "structure_after_r2scan": {"lattice_angstrom": [[11.424, 0.0, 0.0], [-5.712, 9.894, 0.0], [0.0, 0.0, 23.709]], "sites_fractional": [["W", 0.0694, 0.6328, 0.0683], ["Se", 0.7366, 0.2997, 0.9974], ["Se", 0.7372, 0.2996, 0.1379], ["W", 0.2356, 0.9666, 0.0698], ["Se", 0.9037, 0.6339, 0.9973], ["Se", 0.9035, 0.635, 0.1382], ["W", 0.0688, 0.1332, 0.0693], ["Se", 0.7362, 0.8005, 0.9975], ["Se", 0.7373, 0.8011, 0.1387], ["W", 0.2369, 0.4676, 0.0686], ["Se", 0.9041, 0.1334, 0.9975], ["Se", 0.9024, 0.1336, 0.1394], ["W", 0.4042, 0.8002, 0.0688], ["Se", 0.0705, 0.4669, 0.9976], ["Se", 0.0694, 0.4665, 0.139], ["W", 0.4039, 0.3013, 0.0697], ["Se", 0.0701, 0.9676, 0.9987], ["Se", 0.0668, 0.9658, 0.1396], ["W", 0.5702, 0.6342, 0.0685], ["Se", 0.2363, 0.299, 0.999], ["Se", 0.2362, 0.3008, 0.1395], ["W", 0.7371, 0.9676, 0.0683], ["Se", 0.4035, 0.634, 0.9979], ["Se", 0.4038, 0.6336, 0.1394], ["W", 0.5706, 0.1332, 0.0685], ["Se", 0.237, 0.8007, 0.999], ["Se", 0.2362, 0.7979, 0.1392], ["W", 0.7374, 0.4673, 0.068], ["Se", 0.4027, 0.134, 0.0003], ["Se", 0.4052, 0.1345, 0.1396], ["W", 0.9027, 0.8004, 0.068], ["Se", 0.5695, 0.4668, 0.9981], ["Se", 0.5719, 0.4685, 0.1391], ["W", 0.904, 0.2999, 0.0681], ["Se", 0.5697, 0.9667, 0.9977], ["Se", 0.5708, 0.967, 0.1392], ["O", 0.6455, 0.7779, 0.2727], ["Y", 0.9822, 0.1535, 0.4749], ["Be", 0.5045, 0.6807, 0.7811], ["O", 0.8269, 0.8987, 0.7975], ["Be", 0.1544, 0.9493, 0.7548], ["O", 0.9349, 0.242, 0.7875], ["Be", 0.5884, 0.409, 0.7573], ["Be", 0.7985, 0.8355, 0.2741], ["O", 0.4292, 0.181, 0.3696], ["O", 0.6364, 0.7598, 0.6069], ["O", 0.1783, 0.9934, 0.4758], ["O", 0.4389, 0.153, 0.6402], ["Be", 0.8015, 0.1784, 0.8244], ["O", 0.3816, 0.6524, 0.5626], ["Y", 0.1727, 0.4026, 0.8142], ["O", 0.7405, 0.2682, 0.8317], ["O", 0.3835, 0.5405, 0.663], ["Y", 0.2417, 0.5508, 0.3617], ["Y", 0.3763, 0.2138, 0.5621], ["Y", 0.2852, 0.1909, 0.8673], ["O", 0.8736, 0.7505, 0.2797], ["Y", 0.0445, 0.8325, 0.6471], ["O", 0.2198, 0.8252, 0.5814], ["O", 0.0848, 0.5344, 0.8073], ["Y", 0.2918, 0.271, 0.3837], ["Y", 0.8731, 0.443, 0.7816], ["O", 0.4498, 0.7394, 0.3409], ["Y", 0.1963, 0.7213, 0.7575], ["Be", 0.8984, 0.5577, 0.6614], ["Be", 0.917, 0.3905, 0.2783], ["Be", 0.8298, 0.5965, 0.2895], ["O", 0.4267, 0.0462, 0.533], ["O", 0.2387, 0.0955, 0.7853], ["O", 0.0979, 0.6317, 0.4047], ["Y", 0.6478, 0.353, 0.3527], ["O", 0.0331, 0.7276, 0.4986], ["Y", 0.3794, 0.0385, 0.4421], ["O", 0.8191, 0.0555, 0.4003], ["Y", 0.0594, 0.9459, 0.3087], ["O", 0.6982, 0.2654, 0.5735], ["Be", 0.2188, 0.8957, 0.8398], ["Be", 0.0861, 0.8776, 0.5179], ["O", 0.2263, 0.1972, 0.6218], ["O", 0.168, 0.1938, 0.2952], ["O", 0.6862, 0.7735, 0.401], ["O", 0.04, 0.8326, 0.3885], ["O", 0.9687, 0.6143, 0.6022], ["Be", 0.0369, 0.6014, 0.4714], ["O", 0.8201, 0.7488, 0.6709], ["Be", 0.5365, 0.7883, 0.5699], ["O", 0.6547, 0.5051, 0.2856], ["Y", 0.6079, 0.5807, 0.6548], ["Be", 0.3308, 0.8888, 0.536], ["O", 0.5707, 0.7586, 0.8369], ["Y", 0.8092, 0.8497, 0.5479], ["Be", 0.2044, 0.4171, 0.4633], ["O", 0.2291, 0.9739, 0.8951], ["O", 0.6112, 0.5014, 0.4074], ["O", 0.862, 0.4815, 0.2521], ["O", 0.8491, 0.2351, 0.2731], ["O", 0.8598, 0.3359, 0.7027], ["Be", 0.6921, 0.1456, 0.2777], ["Be", 0.0628, 0.9611, 0.4289], ["Be", 0.3464, 0.4512, 0.7211], ["O", 0.6947, 0.0272, 0.8277], ["O", 0.8601, 0.558, 0.3518], ["O", 0.74, 0.4754, 0.6518], ["O", 0.2358, 0.9223, 0.7057], ["O", 0.3396, 0.7429, 0.6908], ["O", 0.3571, 0.573, 0.7672], ["O", 0.1306, 0.3404, 0.4082], ["O", 0.6193, 0.847, 0.5082], ["O", 0.5597, 0.9291, 0.6021], ["Be", 0.091, 0.6845, 0.5582], ["O", 0.5485, 0.2582, 0.7469], ["Y", 0.5161, 0.8294, 0.4296], ["Y", 0.6549, 0.2518, 0.6663], ["O", 0.4848, 0.1958, 0.87], ["Y", 0.5127, 0.5221, 0.4919], ["O", 0.9093, 0.9144, 0.4575], ["Be", 0.5673, 0.8437, 0.2972], ["O", 0.1062, 0.2006, 0.8527], ["O", 0.3594, 0.459, 0.3382], ["O", 0.5947, 0.989, 0.2909], ["Y", 0.5366, 0.0844, 0.7998], ["O", 0.3413, 0.8878, 0.817], ["Be", 0.9859, 0.5426, 0.3595], ["Be", 0.3025, 0.5568, 0.6149], ["O", 0.0897, 0.8276, 0.8021], ["O", 0.5729, 0.7386, 0.7244], ["O", 0.0351, 0.9496, 0.7203], ["O", 0.1266, 0.345, 0.5174], ["O", 0.5382, 0.4317, 0.5703], ["O", 0.589, 0.0416, 0.7076], ["O", 0.016, 0.9027, 0.5677], ["Be", 0.7411, 0.1392, 0.4184], ["O", 0.2039, 0.3123, 0.7325], ["O", 0.35, 0.8129, 0.4862], ["O", 0.3535, 0.4142, 0.8658], ["Y", 0.3945, 0.9347, 0.6506], ["O", 0.8318, 0.2198, 0.4769], ["O", 0.6051, 0.2149, 0.2808], ["Y", 0.8697, 0.7455, 0.7608], ["Y", 0.9652, 0.1748, 0.3292], ["Be", 0.8034, 0.9134, 0.4146], ["O", 0.7752, 0.2806, 0.3888], ["O", 0.9813, 0.6393, 0.714], ["Y", 0.7686, 0.4787, 0.5572], ["O", 0.2349, 0.9631, 0.2582], ["O", 0.7363, 0.6387, 0.5117], ["Be", 0.2994, 0.6605, 0.5084], ["Be", 0.8946, 0.2326, 0.7239], ["O", 0.7256, 0.526, 0.7784], ["Be", 0.8382, 0.3432, 0.4471], ["Be", 0.707, 0.9021, 0.8226], ["O", 0.5851, 0.0455, 0.4365], ["Y", 0.4243, 0.0275, 0.3049], ["Be", 0.1199, 0.4568, 0.5515], ["Be", 0.1483, 0.787, 0.3926], ["Y", 0.3328, 0.2026, 0.7058], ["O", 0.4771, 0.4285, 0.7254], ["Y", 0.6895, 0.9258, 0.6762], ["O", 0.3643, 0.3102, 0.4743], ["Y", 0.6563, 0.0792, 0.5335], ["O", 0.8981, 0.9848, 0.2893], ["O", 0.2942, 0.8891, 0.3742], ["O", 0.9007, 0.1184, 0.6907], ["O", 0.3279, 0.5698, 0.455], ["Be", 0.4095, 0.6623, 0.7041], ["Y", 0.0125, 0.0918, 0.7746], ["O", 0.1311, 0.582, 0.5204], ["Y", 0.8372, 0.6692, 0.4302], ["O", 0.0885, 0.0834, 0.389], ["O", 0.1472, 0.4501, 0.6133], ["O", 0.037, 0.4677, 0.3195], ["O", 0.8754, 0.483, 0.4695], ["Y", 0.5673, 0.6161, 0.3365], ["Y", 0.0588, 0.2271, 0.6224], ["O", 0.889, 0.0795, 0.5597], ["H", 0.7859, 0.4242, 0.2284], ["H", 0.6222, 0.4785, 0.2475], ["H", 0.2133, 0.245, 0.262], ["H", 0.2298, 0.9694, 0.2178], ["H", 0.5075, 0.7723, 0.8591], ["H", 0.3147, 0.9926, 0.9108], ["H", 0.5799, 0.2628, 0.8731], ["H", 0.4433, 0.4914, 0.8657]]}, "definitions": "The barrier for holes is the channel's valence edge less the insulator's, and that for electrons is the insulator's conduction edge less the channel's. By our own rule, the glass's valence edge passes over one filled level for every 20 anions, which in oxides usually puts it 0.2 to 0.7 eV under the highest, and with nitrogen can put it further. Its conduction edge passes over up to as many empty levels that are spread over fewer than ten atoms.", "run_times": ["r²SCAN and HSE06 on the channel in our DFT code, 2 runs (3 to 12 atoms): 24 to 45 s each on 16 vCPUs (AMD EPYC, Intel Xeon).", "melt, quench and vibrations of the glass with PET-MAD, 6 runs (117 atoms): 1,626 to 2,444 s each on 4 vCPUs (AMD EPYC).", "r²SCAN relaxation of the glass in our DFT code, 6 runs (117 atoms): 111 to 686 s each on 16 vCPUs (AMD EPYC, Intel Xeon).", "levels of the glass in our DFT code, once with HSE06 and twice with dielectric-dependent PBE0, 6 runs (117 atoms): 167 to 436 s each on 16 vCPUs (AMD EPYC, Intel Xeon).", "melt and quench of the film with PET-MAD, 16 runs (147 atoms): 973 to 2,232 s each on 4 vCPUs (AMD EPYC, Intel Xeon).", "relaxation of the sheet on the film with PET-MAD and D3, 16 runs (183 atoms): 476 to 751 s each on 4 vCPUs (AMD EPYC).", "r²SCAN+rVV10 relaxation of the stack in our DFT code, 16 runs (183 atoms): 81 to 248 s each on 16 vCPUs (AMD EPYC, Intel Xeon)."]}